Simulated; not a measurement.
{"formula": "CdSnP2", "space_group": "I-42d", "property": "barrier to an ion's migration", "of": {"ion": "Cd", "charge": 2, "mechanism": "vacancy", "path": "the easiest"}, "method": {"name": "HSE06 in a supercell, on paths from nudged elastic bands in the learned potential PET-MAD", "program": "The DFT code, with UPET 0.3.1 and ASE 3.30 for the paths", "known_error": "In our tests on 21 barriers of charged defects in insulators, nearly all of them vacancies, HSE06 missed the measured one by 0.16 eV on average and was too low in 17, where r²SCAN missed by 0.13 eV."}, "notes": ["The barrier is the least energy, above the lowest form of one isolated vacancy, at which the hops that were found join into an endless path. The energy to make the vacancy, its binding to other defects, and zero-point motion are left out.", "The potential's own figures and the size corrections come from structures that the learned potential PET-MAD relaxed and DFT didn't. The potential was trained on r²SCAN, and has no notion of charge.", "Each energy has its own size correction, for the strain between the defect and its periodic copies, which the potential finds in a cell of 320 atoms. By a sum over point charges, the charge's interaction with its copies makes the barrier too high by about 0.5 eV divided by the static permittivity, which wasn't calculated.", "HSE06 samples the supercell's whole zone with a mesh of 4 k-points.", "The search follows a limited number of forms and hops, and can miss a lower path.", "Fixed settings of the search for hops, unless a run says otherwise: BFGS relaxes the defect's forms to 0.015 eV/Å or for 150 steps, whichever comes first. Each hop is first relaxed halfway along, in up to 5 of the roomiest ways past the atoms in between. Only hops that may bear on a barrier, and a few more, get a band, by one of those ways. Another way gets one only if its middle lies below that band's top, so a lower way can be missed. A band starts with 5 to 9 images between its ends, and has springs of 1 eV/Å² and the improved tangent. FIRE moves it to 0.3 eV/Å or for 25 steps, and then, with its top image climbing and looser limits for the others, to 0.04 eV/Å or for 80 steps. A band that passes a resting place is split there. A top image that hasn't settled is then moved on its own, by BFGS. A hop is given up if its ends relax to other places, if over 0.12 eV/Å is left on its top image, or if an atom jumps over 2.2 Å between images. In a larger cell BFGS relaxes each form and saddle to 0.01 eV/Å or for 110 steps, with a saddle kept from moving along its band. Any band still running 120 minutes into the search is stopped, and so is any relaxation at 180 minutes.", "Fixed settings of DFT's correction of a hop: it takes up to 10 quasi-Newton steps, which start from the potential's force constants and move no atom over 0.2 Å. They end once the next is predicted to change the energy by under 0.02 eV, or 0.06 after the last that is allowed, and that change is added. A saddle whose first forces reach 0.15 eV/Å (rms) is also tested by a step off it, if any step is left. HSE06 takes its own such steps after the semilocal functional's, from that one's geometry and force constants wherever it has settled the cell.", "The values leave out spin–orbit coupling."], "caution": "Some of these results are doubtful; see the notes after them.", "values": {"barrier_eV": 1.13, "path_crosses_the_crystal": "in all three directions", "hops_calculated_in_DFT": [{"between": "two Cd sites", "length_Å": 4.13, "direction": "along ⟨201⟩", "saddle_above_the_lowest_form_eV": 1.13}], "neighbours_of_the_moving_ion": {"at_the_limiting_saddle": "3 P at 2.47 to 2.70 Å, 2 more P at 2.97 to 3.29 Å and 2 Sn at 3.37 to 3.48 Å", "nearest_other_atom_there": "P at 3.94 Å", "nearest_P_there_had_they_not_moved": "2.04 to 2.86 Å", "nearest_P_when_it_is_on_its_lattice_site": "4 at 2.56 Å"}, "size_correction_in_the_barrier_eV": 0.0, "by_the_learned_potential_alone": {"barrier_eV": 1.18, "energies_along_the_limiting_hop_without_size_correction_eV": [0.0, 0.29, 0.98, 1.18, 1.08, 0.89, 0.55, 0.18, 0.0], "limiting_hop_bows_by_Å": 0.6}}, "structure": {"cell": {"a": 5.91, "c": 11.553}, "sites": [["Cd", "4a", 0, 0, 0], ["Sn", "4b", 0, 0, 0.5], ["P", "8d", 0.2571, 0.25, 0.125]], "relaxed_in": "r²SCAN+rVV10", "starting_structure": "a calculated one from the Materials Project"}, "ground_state": {"method": "r²SCAN+rVV10", "program": "dft", "energy_above_hull_meV_per_atom": 0, "magnetic_order": "none"}, "notes_on_the_results": {"notes": ["The supercell has 64 atoms and repeats every 11.8 Å, with the crystal's lattice held. The vacancy is made by removing Cd²⁺, against a uniform background charge, so no polaron goes with it. The lattice is r²SCAN+rVV10's, and HSE06's own could give another barrier. Nothing is added to HSE06 for the dispersion forces that the ground state's method has. The potential has no notion of charge, so its own energies may be those of another charge.", "For comparison, r²SCAN+rVV10 by the DFT code puts the limiting saddle 1.08 eV above the same form of the vacancy, with the same correction for the cell's size, where HSE06 has 1.13. r²SCAN+rVV10's forces were already small for the vacancy, which it left as the potential had relaxed it.", "On the vacancy as the potential had relaxed it, HSE06 found forces of 0.12 eV/Å (rms), and took 1 step, which moved atoms by up to 0.05 Å. On the saddle as r²SCAN+rVV10 had relaxed it, HSE06 found forces of 0.07 eV/Å (rms), and took 1 step, which moved atoms by up to 0.10 Å.", "Of 2 candidate hops, the potential has a finished band for 1. Those with no finished band include one of 5.91 Å along a, whose roughly relaxed middle lies at 2.88 eV.", "In the supercell the potential has 1.18 eV for the saddle that limits its own easiest path, and on the same structures, with no atom moved, a second potential, PET-OMat, has 1.08 eV.", "The remaining notes are on the crystal's structure and ground state.", "At its size, the gap in r²SCAN+rVV10 is typically 20 to 40% too narrow, by our tests, and can be under half the real one."]}, "run_times": {"this_property": ["HSE06 single point (8 atoms, 75 k-points): 18 s on 16 vCPUs (AMD EPYC).", "HSE06 single point, 4 runs (63 atoms, 4 k-points, charged cell): 52 to 77 s each on 32 vCPUs (AMD EPYC), summing to 4.4 min.", "The learned potential PET-MAD, relaxations and nudged elastic bands for a vacancy's hops, then single points of the smaller cell in PET-OMat (63 atoms, at least 1 path, minima and saddles relaxed again with 319 atoms): 95 s on 16 vCPUs (AMD EPYC).", "The learned potential PET-MAD, finite-difference Hessian to precondition DFT's steps, 2 runs (63 atoms): 60 s each on 4 vCPUs (AMD EPYC).", "r²SCAN+rVV10 single point, 3 runs (63 atoms, 4 k-points, charged cell): 12 to 21 s each on 16 vCPUs (AMD EPYC), summing to 46 s.", "Together these used 3.2 vCPU-hours."]}}